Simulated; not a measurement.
{"formula": "Ag2CrO4", "space_group": "Pnma", "property": "electric field gradients and quadrupole couplings", "method": {"name": "r²SCAN", "program": "dft", "known_error": "In our tests on 74 crystals, 83 quadrupole couplings of various elements lay typically 10% from the measured ones, and within 25% four times in five, though small ones can be far off."}, "notes": ["The gradients are for atoms at rest. Vzz is the tensor's principal value of largest size. A coupling is the size of eQVzz/h, for the isotope's tabulated quadrupole moment Q (Stone, IAEA, INDC(NDS)-0833, 2021). A site's number counts its element's sites in the structure's order.", "The remaining notes are on the crystal's structure and ground state.", "The gap in r²SCAN is typically 20 to 30% too narrow, by our tests."], "caution": "Some of these results are doubtful; see the notes after them.", "values": {"sites": {"Ag1": {"Vzz_1e21_V_per_m2": 6.07, "asymmetry": 0.42}, "Ag2": {"Vzz_1e21_V_per_m2": 7.39, "asymmetry": 0.62}, "Cr": {"Vzz_1e21_V_per_m2": -0.9, "asymmetry": 0.19, "isotope": "53Cr", "quadrupole_coupling_size_MHz": 3.27, "highest_NQR_line_MHz": 1.65}, "O1": {"Vzz_1e21_V_per_m2": 2.98, "asymmetry": 0.09, "Vzz_axis": "towards a neighbouring Cr", "isotope": "17O", "quadrupole_coupling_size_MHz": 1.85, "highest_NQR_line_MHz": 0.553}, "O2": {"Vzz_1e21_V_per_m2": -2.48, "asymmetry": 0.9, "Vzz_axis": "along b", "isotope": "17O", "quadrupole_coupling_size_MHz": 1.54, "highest_NQR_line_MHz": 0.414}, "O3": {"Vzz_1e21_V_per_m2": -3.77, "asymmetry": 0.93, "Vzz_axis": "at 86° to its shortest bond (to Cr)", "isotope": "17O", "quadrupole_coupling_size_MHz": 2.34, "highest_NQR_line_MHz": 0.625}}}, "structure": {"cell": {"a": 10.028, "b": 6.942, "c": 5.51}, "sites": [["Ag", "4a", 0, 0, 0], ["Ag", "4c", 0.1355, 0.25, 0.5086], ["Cr", "4c", 0.3176, 0.25, 0.0223], ["O", "4c", 0.1534, 0.25, 0.0782], ["O", "4c", 0.3496, 0.25, 0.729], ["O", "8d", 0.1152, 0.5566, 0.6482]], "relaxed_in": "r²SCAN", "starting_structure": "a measured one from the Crystallography Open Database"}, "measured": ["The measured quadrupole coupling of its Cr atoms is 4.1 MHz, for ⁵³Cr, at 295 K, by nuclear magnetic resonance (quoted by Bastow et al., Physical Review Materials, 2023).", "The measured asymmetry of the field gradient of its Cr atoms is 0.28, at 295 K, by nuclear magnetic resonance (quoted by Bastow et al., Physical Review Materials, 2023)."], "ground_state": {"method": "r²SCAN", "program": "dft", "energy_above_hull_meV_per_atom": 0, "magnetic_order": "none"}, "notes_on_the_results": {"notes": ["By Löwdin's projections, O1's p orbital along the axis of Vzz holds 1.55 electrons, and the two across it 1.66 each on average; O2's p orbital along the axis of Vzz holds 1.65 electrons, and the two across it 1.57 each on average; O3's p orbital along the axis of Vzz holds 1.66 electrons, and the two across it 1.58 each on average. These counts move charge from anions to cations, so they compare only between sites with like neighbours, and to about 0.03 electron. In our tests an imbalance of under 0.2 electron followed the gradient poorly.", "Where the asymmetry is near 1, Vzz's sign and axis say little."]}, "run_times": {"this_property": ["r²SCAN single point with electric field gradients (28 atoms, 108 k-points): 13 s on 16 vCPUs (AMD EPYC).", "r²SCAN single point (28 atoms, 108 k-points): 21 s on 16 vCPUs (AMD EPYC).", "Together these used 9.1 vCPU-minutes."]}}